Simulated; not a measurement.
{"formula": "RbPt2S3", "space_group": "R-3m", "property": "phonon spectrum", "method": {"name": "harmonic phonons by finite displacements in r²SCAN", "program": "The DFT code for the forces and phonopy 4.13 for the interpolation, with our own scripts for the force constants and sums", "known_error": "In our tests of r²SCAN on insulators without moments, the highest optical frequency at Γ, without any longitudinal shift, was typically 1.3% from the measured one (91 crystals) and the entropy at 298 K 1.2% (62), with nine in ten within about 6 and 4%, but one soft polar mode was 30% too low."}, "notes": ["The force constants are from frozen waves at 4 distinct wavevectors, on a superlattice that is at least 14 Å across.", "The LO–TO splitting is from Born charges and ε∞ found by perturbation theory with r²SCAN.", "The sums over the modes are given whether or not the crystal survives to each temperature, and leave out anharmonicity and thermal expansion.", "An instability between the calculated wavevectors could be missed, as could a weak one to a uniform strain.", "The Debye temperature is that of a Debye spectrum with the same mean frequency, and can lie far from the usual one, which rests on the sound waves.", "Wavevectors q are in the reciprocal axes of the conventional cell.", "The values leave out spin–orbit coupling.", "The remaining notes are on the crystal's structure and ground state.", "The gap in r²SCAN is typically 20 to 30% too narrow, by our tests.", "With spin–orbit coupling a gap in r²SCAN is usually too narrow, so it needn't be nearer the real one than the gap without."], "caution": "Some of these results are doubtful; see the notes after them.", "structure": {"cell": {"a": 7.096, "c": 20.192}, "sites": [["Rb", "6c", 0, 0, 0.194], ["Pt", "3a", 0, 0, 0], ["Pt", "9e", 0.5, 0, 0], ["S", "18h", 0.1628, 0.8372, 0.6086]], "relaxed_in": "r²SCAN", "starting_structure": "a calculated one from the Materials Cloud three-dimensional crystals database, as copied in the data set Massive Atomic Diversity"}, "values": {"has_imaginary_modes": false, "highest_frequency_cm-1": 366, "optical_frequencies_at_gamma_cm-1": [39, 39, 59, 59, 84, 88, 88, 88, 107, 107, 111, 124, 141, 192, 192, 275, 275, 294, 294, 296, 296, 297, 304, 322, 322, 322, 322, 326, 330, 330, 350, 350, 352], "frequencies_at_zone_boundary_cm-1": {"q = (0, 0, 3/2)": [16, 16, 41, 43, 43, 55, 55, 79, 87, 87, 103, 108, 108, 112, 124, 143, 191, 191, 275, 275, 293, 293, 296, 296, 298, 306, 321, 322, 322, 322, 327, 330, 330, 350, 350, 352], "q = (0, 1/2, 1)": [36, 42, 43, 46, 58, 61, 68, 69, 80, 81, 87, 97, 104, 110, 121, 135, 148, 180, 276, 279, 283, 285, 290, 298, 302, 311, 313, 316, 320, 324, 330, 332, 353, 357, 361, 364], "q = (1/2, 0, 1/2)": [38, 39, 45, 51, 53, 59, 63, 66, 82, 85, 89, 98, 103, 105, 121, 136, 148, 180, 276, 279, 282, 284, 294, 300, 302, 311, 313, 317, 321, 324, 331, 331, 353, 358, 361, 364]}, "dispersion_cm-1": {"(ζ, 0, 0)": {"ζ = 0": [0, 0, 0, 39, 43, 59, 59, 84, 88, 88, 89, 107, 107, 111, 124, 141, 192, 192, 275, 275, 294, 294, 296, 296, 297, 304, 322, 322, 322, 325, 329, 330, 333, 350, 350, 352], "ζ = 3/4*": [27, 34, 41, 45, 53, 55, 59, 77, 84, 84, 93, 98, 104, 114, 122, 133, 176, 186, 276, 277, 286, 288, 293, 299, 304, 307, 313, 318, 321, 325, 330, 331, 344, 355, 357, 357], "ζ = 3/2": [36, 42, 43, 46, 58, 61, 68, 69, 80, 81, 87, 97, 104, 110, 121, 135, 148, 180, 276, 279, 283, 285, 290, 298, 302, 311, 313, 316, 320, 324, 330, 332, 353, 357, 361, 364]}, "(ζ, ζ, 0)": {"ζ = 0": [0, 0, 0, 39, 43, 59, 59, 84, 88, 88, 89, 107, 107, 111, 124, 141, 192, 192, 275, 275, 294, 294, 296, 296, 297, 304, 322, 322, 322, 325, 329, 330, 333, 350, 350, 352], "ζ = 1/3*": [25, 38, 47, 47, 55, 60, 71, 82, 83, 86, 91, 91, 99, 112, 112, 122, 166, 166, 278, 278, 283, 289, 289, 290, 303, 309, 309, 323, 324, 325, 331, 332, 355, 358, 358, 366], "ζ = 1/2": [36, 42, 43, 46, 58, 61, 68, 69, 80, 81, 87, 97, 104, 110, 121, 135, 148, 180, 276, 279, 283, 285, 290, 298, 302, 311, 313, 316, 320, 324, 330, 332, 353, 357, 361, 364]}, "(0, 0, ζ)": {"ζ = 0": [0, 0, 0, 39, 39, 59, 59, 84, 88, 88, 99, 107, 107, 118, 124, 142, 192, 192, 275, 275, 294, 294, 296, 296, 297, 306, 322, 322, 322, 322, 326, 330, 330, 350, 350, 352], "ζ = 3/4*": [12, 12, 28, 40, 40, 58, 58, 81, 88, 88, 101, 107, 107, 116, 124, 142, 191, 191, 275, 275, 293, 293, 296, 296, 298, 306, 322, 322, 322, 322, 326, 330, 330, 350, 350, 352], "ζ = 3/2": [16, 16, 41, 43, 43, 55, 55, 79, 87, 87, 103, 108, 108, 112, 124, 143, 191, 191, 275, 275, 293, 293, 296, 296, 298, 306, 321, 322, 322, 322, 327, 330, 330, 350, 350, 352]}}, "density_of_states": {"bin_width_cm-1": 20, "percent_of_modes": [1, 5, 11, 6, 11, 7, 5, 1, 3, 2, 0, 0, 0, 6, 11, 10, 12, 8, 2]}, "mean_frequency_cm-1": 202, "mean_frequency_by_element_cm-1": {"Rb": 63, "Pt": 129, "S": 296}, "debye_temperature_of_the_mean_frequency_K": 387, "widest_gap_cm-1": 83, "branch_groups": [{"branches": 18, "range_cm-1": [0, 192], "kinetic_energy_percent": {"Pt": 58, "Rb": 33}}, {"branches": 18, "range_cm-1": [275, 366], "kinetic_energy_percent": {"S": 91}}], "zero_point_energy_meV_per_atom": 37.5, "vibrational_free_energy_meV_per_atom": {"50 K": 36, "100 K": 32, "200 K": 12, "298 K": -18, "600 K": -151, "1000 K": -386}, "vibrational_entropy_J_per_K_mol_atoms": {"50 K": 5.7, "100 K": 13.0, "200 K": 24.8, "298 K": 33.4, "600 K": 49.9, "1000 K": 62.4}, "isochoric_heat_capacity_J_per_K_mol_atoms": {"50 K": 7.8, "100 K": 13.6, "200 K": 20.2, "298 K": 22.6, "600 K": 24.3, "1000 K": 24.7}, "isochoric_specific_heat_at_298_K_J_per_g_K": 0.237, "mean_on_site_force_constant_N_per_m": {"Rb": 22, "Pt": 265, "S": 176}, "rms_displacement_along_one_axis_at_298_K_Å": null, "rms_displacement_along_one_axis_at_0_K_Å": {"Rb": 0.06, "Pt": 0.032, "S": 0.048}, "rms_displacement_by_axis_at_298_K_Å": null}, "ground_state": {"method": "r²SCAN", "program": "dft", "energy_above_hull_meV_per_atom": 0, "magnetic_order": "none"}, "notes_on_the_results": {"notes": ["The optical frequencies at Γ are without the shift of the longitudinal modes, which takes none above the highest.", "The zone's boundary is listed only where a wave doubles the cell. The softest mode there has 80% of its kinetic energy on Pt and 20% on S, and moves the atoms mostly perpendicular to c.", "In the interpolation, a few waves near zero frequency give 17% of the atoms' mass-weighted mean square displacement when warm. So the displacements at 298 K are unsettled and may be far off, and those at 0 K and the sums at 50 to 200 K are less sure than the rest.", "The dispersion's lines are in the reciprocal axes of the conventional cell, and run from Γ up to the wave that doubles the primitive cell. A point with * is interpolated, which is least sure for the lowest branches, and can make a real mode imaginary. At ζ = 0 the longitudinal modes have their shift for that direction. Here the interpolation may well make the lowest modes too soft."]}, "run_times": {"this_property": ["r²SCAN single point (12 atoms, 128 k-points): 14 s on 4 vCPUs (AMD EPYC).", "r²SCAN single point, 40 runs: from 10 s (12 atoms, 128 k-points) to 39 s (24 atoms, 64 k-points) on 16 vCPUs, summing to 15 min.", "r²SCAN DFPT permittivity and Born charges with their ground state (12 atoms, 108 k-points, further k-points of its own for the field's response): 25 s on 16 vCPUs (AMD EPYC).", "phonopy, phonon spectrum and thermal properties from given force constants (12 atoms): 3 s on 4 vCPUs (AMD EPYC).", "phonopy, phonon density of states from given force constants (12 atoms): 2 s on 4 vCPUs (AMD EPYC).", "phonopy, phonon dispersion from given force constants (12 atoms): 1 s on 4 vCPUs (AMD EPYC).", "Together these used 4.1 vCPU-hours."]}}